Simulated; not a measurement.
{"formula": "BaYAuSi3", "space_group": "Fmmm", "property": "Bader charges", "method": {"name": "r²SCAN, with Bader's analysis of the density", "program": "our DFT code", "known_error": "In our tests on over 100 crystals, our DFT code's and VASP's mean charges of an element differed by 0.01 e in the median, and by about 0.3 e at most, in perchlorates, where our DFT code's match a calculation with all the electrons."}, "notes": ["Sites are numbered by element in the order of the structure's list, and are given only where an element's atoms differ by 0.05 e or more.", "A Bader charge is not an oxidation state: in a salt it's usually smaller, and in an alloy it also counts how the atoms share the space.", "Our own script averages the atoms' charges, and gives any maximum of the density on a bond between two like atoms of a non-metal or metalloid to those atoms.", "Electrons between the atoms, as in an electride, count as an atom's unless the density has a maximum there.", "The values leave out spin–orbit coupling."], "structure": {"cell": {"a": 8.334, "b": 9.003, "c": 14.664}, "sites": [["Ba", "8f", 0.25, 0.25, 0.25], ["Y", "8h", 0, 0.2363, 0], ["Au", "8i", 0, 0, 0.3413], ["Si", "8i", 0, 0, 0.1579], ["Si", "16n", 0.2456, 0, 0.0784]], "relaxed_in": "r²SCAN", "starting_structure": "a calculated one from the Open Quantum Materials Database"}, "values": {"mean_charges_e": {"Ba": 1.22, "Y": 1.69, "Au": -1.28, "Si": -0.54}, "charges_of_unlike_sites_e": {"Si1": -0.67, "Si2": -0.48}, "mean_basin_volumes_Å3": {"Ba": 24.4, "Y": 17.8, "Au": 28.3, "Si": 22.3}}, "ground_state": {"method": "r²SCAN", "program": "our DFT code", "energy_above_hull_meV_per_atom": 91, "magnetic_order": "none"}, "run_times": {"this_property": ["Our DFT code, r²SCAN single point with Bader charges (12 atoms, 360 k-points): 13 s on 16 vCPUs (Intel Xeon)."]}}